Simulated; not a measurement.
{"formula": "RbLiFe2Br8", "space_group": "C2/m", "property": "relaxed structure and formation energy", "method": {"name": "r²SCAN+U+rVV10 (U = 2.5 eV on Fe)", "program": "dft", "known_error": "On oxides and halides with a U in our tests, it missed measured formation enthalpies by 0.03 eV per atom and volumes by 2% on average. Its competing phases and elements may have used any of our builds. Put on one zero, their energies agreed within 0.13 meV per atom in nine of ten, but about one magnetic run in fifty ended in another state."}, "notes": ["A learned potential took the relaxation's first steps, and DFT finished it. No distortion of lower symmetry was looked for, except any that an order of spins or orbitals brings, so the crystal may be unstable against one.", "The hull is built from a list of measured and predicted phases of these elements, in the same method. Most of those were relaxed by a learned potential and then loosely by DFT, which in a few left the potential's cell as it was.", "The energies of the metals with a U, and of O₂, F₂ and Cl₂, each have a shift that is fitted to measured formation enthalpies.", "A label such as Br1 counts that element's sites, in the structure's order.", "The formation energy is relative to bcc Rb, bcc Li, Fe's fitted energy and solid Br₂.", "Our list of phases has no other structure of this formula, so none was compared.", "Its gap is called direct or indirect in the zone of the magnetic cell, which is twice as large as the crystal's primitive cell and folds its bands.", "In our tests on five chlorides and bromides, the gap in r²SCAN with a U was up to 1.5 eV too narrow.", "r²SCAN+U+rVV10 can choose the wrong magnetic order, or give one to a crystal that really has none."], "structure": {"cell": {"a": 10.771, "b": 7.572, "c": 9.639, "beta": 99.9}, "sites": [["Rb", "2a", 0, 0, 0], ["Li", "2c", 0, 0, 0.5], ["Fe", "4i", 0.3974, 0, 0.7121], ["Br", "4i", 0.2481, 0, 0.5054], ["Br", "4i", 0.3174, 0, 0.924], ["Br", "8j", 0.0306, 0.2506, 0.7108]], "relaxed_in": "r²SCAN+U+rVV10 (U = 2.5 eV on Fe)", "before_relaxation": {"source": "a calculated one from the Alexandria database", "space_group": "C2/m", "cell": {"a": 11.437, "b": 7.669, "c": 10.048, "beta": 96.82}, "sites": [["Rb", "2a", 0, 0, 0], ["Li", "2c", 0, 0, 0.5], ["Fe", "4i", 0.3847, 0, 0.7132], ["Br", "4i", 0.243, 0, 0.5252], ["Br", "4i", 0.3079, 0, 0.9199], ["Br", "8j", 0.0081, 0.2508, 0.7054]]}}, "values": {"formation_energy_eV_per_atom": -1.048, "energy_above_hull_meV_per_atom": 35, "band_gap_eV": 2.08, "gap_is_direct": false, "least_direct_gap_eV": 2.14, "density_g_per_cm3": 3.62, "volume_Å3_per_atom": 32.27, "magnetic_order": "antiferromagnetic", "kind_of_order_is_decided_in_this_method": true, "net_moment_μB_per_formula_unit": 0.0, "dimensions_of_bonding": 3, "is_polar": false, "nearest_neighbours_Å": {"Fe–Br": 2.34, "Li–Br": 2.66, "Rb–Br": 3.43}, "neighbours": {"Rb": "10 Br (4 at 3.43, 2 at 3.62 and 4 at 4.27 Å)", "Li": "6 Br (2 at 2.66 and 4 at 2.76 Å) [LiBr₆ octahedron, angles 87 to 93°]", "Fe": "4 Br (1 at 2.34, 1 at 2.35 and 2 at 2.37 Å) [FeBr₄ tetrahedron, angles 105 to 116°]", "Br1": "1 Fe at 2.34 Å and 1 Li at 2.66 Å", "Br2": "1 Fe at 2.35 Å and 3 Rb (1 at 3.62 and 2 at 4.27 Å)", "Br3": "1 Fe at 2.37 Å, 1 Li at 2.76 Å and 1 Rb at 3.43 Å"}, "lowest_mixture_of_other_formulas": [{"formula": "FeBr3", "space_group": "R-3", "share_of_atoms": 0.444, "formation_energy_eV_per_atom": -0.658, "structure_is_from": "the Materials Project"}, {"formula": "Rb3Fe2Br9", "space_group": "P6_3/mmc", "share_of_atoms": 0.389, "formation_energy_eV_per_atom": -1.287, "structure_is_by_analogy": true}, {"formula": "LiBr", "space_group": "Fm-3m", "share_of_atoms": 0.167, "formation_energy_eV_per_atom": -1.736, "structure_is_from": "the Materials Project"}], "energy_above_that_mixture_meV_per_atom": 35}, "notes_on_the_results": {"notes": ["Through its 6 Br, Li shares corners with 6 Fe. Through its 4 Br, Fe shares corners with 3 Li. That count leaves out Rb.", "Occupations of the d shells' natural orbitals, out of 1 for each spin, with U = 2.5 eV on Fe: Fe, majority 1.00 × 5 and minority 0.27 × 2, 0.25, 0.13, 0.12."]}, "run_times": {"relaxation_and_ground_state": ["The learned potential PET-OMat, first guess at the structure, which DFT may not use (12 atoms): 9 s on 4 vCPUs (AMD EPYC).", "r²SCAN+U+rVV10 single point, 8 runs (12 atoms): from 14 s (18 k-points, light settings) to 21 s (30 k-points, spin-polarised) on 4 vCPUs (Intel Xeon), summing to 2.2 min.", "r²SCAN+U+rVV10 single point, 19 runs (spin-polarised): from 5 s (24 atoms, 9 k-points, light settings) to 30 s (24 atoms, 54 k-points) on 16 vCPUs, summing to 3.5 min.", "r²SCAN+U+rVV10 relaxation, 2 runs (12 atoms, spin-polarised): 9 s (30 k-points, 2 steps) and 12 s (24 k-points, 7 steps) on 16 vCPUs (Intel Xeon).", "r²SCAN+U+rVV10 single point with band energies, 2 runs (24 atoms, 54 k-points, spin-polarised): 63 s (bands at 37 k-points) and 83 s (bands at 81 k-points) on 16 vCPUs (Intel Xeon).", "Together these used 1.8 vCPU-hours."]}}